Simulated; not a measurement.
{"formula": "Rb8I4Br3", "space_group": "C2/m", "property": "electric field gradients and quadrupole couplings", "method": {"name": "r²SCAN+rVV10", "program": "dft", "known_error": "In our tests on 74 crystals, none a known magnet or with a U, 83 quadrupole couplings lay typically 10% from the measured ones, but small ones can be far off, and in four salts with nearly degenerate d orbitals Fe's Mössbauer splittings were mostly 1.6 to 3 times too large."}, "notes": ["The gradients are for atoms at rest. Vzz is the tensor's principal value of largest size. A coupling is the size of eQVzz/h, for the isotope's tabulated quadrupole moment Q (Stone, IAEA, INDC(NDS)-0833, 2021). A site's number counts its element's sites in the structure's order.", "Spin–orbit coupling is left out, which can move the gradients at and beside I. In our tests it moved some heavy elements' by next to nothing, and Bi's in Bi₂Se₃ by over half.", "The gradients are those of the magnetic state, whose order, uneven filling of the orbitals or slight distortion can give a site a gradient or an asymmetry that the structure's symmetry forbids. Where it makes a site's atoms differ, the largest is given. An NQR line leaves out the hyperfine field of that order, which would split it.", "The remaining notes are on the crystal's structure and ground state.", "r²SCAN+rVV10 can choose the wrong magnetic order, or give one to a crystal that really has none."], "caution": "Some of these results are doubtful; see the notes after them.", "values": {"sites": {"Rb1": {"Vzz_1e21_V_per_m2": 1.45, "asymmetry": 0.94, "isotope": "87Rb", "quadrupole_coupling_size_MHz": 4.68, "highest_NQR_line_MHz": 2.66}, "Rb2": {"Vzz_1e21_V_per_m2": -0.69, "asymmetry": 0.98, "isotope": "87Rb", "quadrupole_coupling_size_MHz": 2.23, "highest_NQR_line_MHz": 1.28}, "Rb3": {"Vzz_1e21_V_per_m2": 1.2, "asymmetry": 0.54, "isotope": "87Rb", "quadrupole_coupling_size_MHz": 3.89, "highest_NQR_line_MHz": 2.03}, "Rb4": {"Vzz_1e21_V_per_m2": 1.68, "asymmetry": 0.42, "isotope": "87Rb", "quadrupole_coupling_size_MHz": 5.41, "highest_NQR_line_MHz": 2.79}, "I1": {"Vzz_1e21_V_per_m2": 1.26, "asymmetry": 1.0, "isotope": "127I", "quadrupole_coupling_size_MHz": 20.9, "highest_NQR_line_MHz": 5.53}, "I2": {"Vzz_1e21_V_per_m2": 1.33, "asymmetry": 0.54, "isotope": "127I", "quadrupole_coupling_size_MHz": 22.2, "highest_NQR_line_MHz": 6.33}, "I3": {"Vzz_1e21_V_per_m2": 1.52, "asymmetry": 0.95, "isotope": "127I", "quadrupole_coupling_size_MHz": 25.2, "highest_NQR_line_MHz": 6.73}, "Br1": {"Vzz_1e21_V_per_m2": 0.48, "asymmetry": 0.73, "Vzz_axis": "along c", "isotope": "79Br", "quadrupole_coupling_size_MHz": 3.6, "highest_NQR_line_MHz": 1.95}, "Br2": {"Vzz_1e21_V_per_m2": 0.93, "asymmetry": 0.96, "Vzz_axis": "at 42° to its shortest bond (to Rb)", "isotope": "79Br", "quadrupole_coupling_size_MHz": 6.94, "highest_NQR_line_MHz": 3.97}}}, "structure": {"cell": {"a": 14.227, "b": 14.221, "c": 10.05, "beta": 134.97}, "sites": [["Rb", "4g", 0, 0.2552, 0], ["Rb", "4h", 0, 0.256, 0.5], ["Rb", "4i", 0.2606, 0, 0.5098], ["Rb", "4i", 0.2615, 0, 0.0127], ["I", "2a", 0, 0, 0], ["I", "2c", 0, 0, 0.5], ["I", "4e", 0.25, 0.25, 0], ["Br", "2d", 0, 0.5, 0.5], ["Br", "4f", 0.25, 0.25, 0.5]], "relaxed_in": "r²SCAN+rVV10", "starting_structure": "a calculated one from the Alexandria database"}, "ground_state": {"method": "r²SCAN+rVV10", "program": "dft", "energy_above_hull_meV_per_atom": 34, "magnetic_order": "ferromagnetic", "kind_of_order_is_decided_in_this_method": false}, "notes_on_the_results": {"notes": ["By Löwdin's projections, Br1's p orbital along the axis of Vzz holds 1.93 electrons, and the two across it 1.93 each on average; Br2's p orbital along the axis of Vzz holds 1.93 electrons, and the two across it 1.93 each on average. These counts move charge from anions to cations, so they compare only between sites with like neighbours, and to about 0.03 electron. In our tests an imbalance of under 0.2 electron followed the gradient poorly.", "Where the asymmetry is near 1, Vzz's sign and axis say little.", "The remaining notes are on the crystal's structure and ground state.", "The magnetic order is undecided, since a rougher run with opposed spins, which are slight within the atomic spheres, ended near or below parallel spins and wasn't followed up.", "In r²SCAN+rVV10, a gap as narrow as this crystal's is often half the real one, or less."]}, "run_times": {"this_property": ["r²SCAN+rVV10 single point with electric field gradients (15 atoms, 60 k-points, spin-polarised): 82 s on 16 vCPUs (Intel Xeon).", "r²SCAN+rVV10 single point (15 atoms, 60 k-points, spin-polarised): 1.8 min on 16 vCPUs (Intel Xeon).", "Together these used 51 vCPU-minutes."]}}